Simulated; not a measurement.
{"what": "The passage of one Zr atom through monolayer 1H-NbS₂ with no defect.", "series": ["Metals through monolayer 1H-NbS₂ with no defect (the metal changes)", "Zr through openings in monolayer 1H-NbS₂ (the opening changes)", "Zr through sheets with no defect (the sheet changes)"], "method": "Plane-wave PAW DFT in our DFT code, with a smooth cutoff about 330 eV, Gaussian smearing of 0.1 eV, a dipole correction and a search for lower electronic states at each minimum and top. Structures, and every value that names no other method, are from rev-vdW-DF2 on a shifted 2×2 k-mesh, at its own lattice constant. The values of r²SCAN+rVV10, RPBE are single points at those structures, and not their own minima or saddles. RPBE has no dispersion. In our tests r²SCAN+rVV10 made cells of this sheet magnetic with no guest, which is probably false and makes that method's values noisy. Each value under energies includes the change that rev-vdW-DF2 gave on a shifted 4×4 k-mesh. The periodic cell is neutral, with one guest, and the sheet free-standing, with no substrate, metal film or field. Energies are static, with no zero-point or thermal terms, and with collinear spin and no spin–orbit coupling.", "search": "The learned potential PET-MAD-S 1.6 proposed the structures: it dropped the atom on up to ten spots of each face (or of one, where they're alike) and put it at 16 random places in the sheet, all within 2.5 Å of the cell's middle, and relaxed 14 ways through, of which 1 had its minima relaxed in DFT. The minima and tops given here were then relaxed in rev-vdW-DF2, with every atom free and the cell fixed, the tops by a climbing elastic band. The atom was also dropped on any of the usual sites that those lacked in rev-vdW-DF2 itself. The path is the lowest over all those hops, which may be joined through copies by symmetry. Hops that looked far lower than the highest weren't climbed. No path was tried on which the atom stays behind in place of one of the sheet's, so a lower route may exist.", "lab_check": "The barriers are unchecked, as we found no measured one for a metal's passage through a known opening. Against related measurements, mostly on supported sheets or bulk crystals, r²SCAN+rVV10 missed two of our marks. Taking a top under the free atom's energy plus 0.3 eV as passable, it gave 4 of 5 reported outcomes (3 of them inferred with DFT's help), but not the only one that was blocked, Au at bilayer silica. For K on graphene it gave a binding 46% (0.46 eV) stronger, and a height just over 7% lower, than those on graphite, against marks of 25% and 7%. It met our marks on 6 bond lengths in graphene's holes (1.2% off on average; 4 are EXAFS fits of N-doped carbon powders) and on adatoms' sites and magnetism (5 of 6 right, but not Co's site).", "known_errors": "The search can miss a lower path or minimum. A second one, with other random starts and twice the effort, moved 5 of 58 random cases' barriers by over 0.1 eV: one down by 0.4 eV (53%), and four up by 8 to 14%. Another learned potential led DFT to a barrier over 0.1 eV lower in 2 of 27 (by 4 to 5%), and to such a deeper minimum in 1 of 28 (by 7% of its binding). Cells about twice as large moved 10 barriers by 0.05 eV on average (1.5% of their mean, but 45% of the smallest), and their binding energies by up to 7%, though the cases that depend most on the k-mesh weren't among them. In 4 cases VASP, on the same structures, differed by up to 0.02 eV in the barrier (at most 8%) and up to 0.13 eV in the binding energy (29% of that one).", "definitions": "A minimum counts if the guest has pulled none of the sheet's atoms from its place, or else only where no other was found. A landing is the lowest such one that an atom dropped from that side relaxed into, which can lie within the sheet, or at which the proposed paths stopped at over 2.1 Å from the middle on that side, if the way from there has the same top. A barrier is the path's top over that landing, so it leaves out the energy to get away again afterwards. The binding energy is the free atom's and the empty sheet's, less that of the deepest minimum that counts, which needn't lie on the path. A height is over the sheet's middle plane, as that lies about the atom. The solid metal is hcp Zr.", "empty_sheet": {"cell": "Nb16S32", "unstrained_lattice_constant_A": 3.332, "faces_are_alike": true, "widest_straight_channel_radius_to_the_nuclei_A": 1.91, "cell_moment_muB": {"rev-vdW-DF2": 0.0, "r²SCAN+rVV10": 0.0, "RPBE": 0.03}, "work_function_of_the_upper_face_eV": 6.26}, "free_atom_moment_muB": {"rev-vdW-DF2": 2.0, "r²SCAN+rVV10": 4.0, "RPBE": 2.0}, "energies": {"barrier_from_above_eV": {"rev-vdW-DF2": 3.34, "r²SCAN+rVV10": 3.64, "RPBE": 3.38}, "binding_energy_eV": {"rev-vdW-DF2": 8.02, "r²SCAN+rVV10": 7.28, "RPBE": 7.11}, "top_over_the_free_atom_eV": {"rev-vdW-DF2": -4.68, "r²SCAN+rVV10": -3.64, "RPBE": -3.73}, "deepest_minimum_over_the_solid_metal_eV": {"rev-vdW-DF2": -1.67}, "top_over_the_solid_metal_eV": {"rev-vdW-DF2": 1.67}}, "agreement": {"barrier_from_above": "The 3 functionals span 0.30 eV (9% of rev-vdW-DF2's value), and agree on the sign.", "binding_energy": "The 3 functionals span 0.91 eV (11% of rev-vdW-DF2's value), and agree on the sign.", "top_over_the_free_atom": "The 3 functionals span 1.04 eV (22% of rev-vdW-DF2's value), and agree on the sign."}, "rates": {"about": "log₁₀ of the passages a second of an atom at the upper landing, by Arrhenius's law with an assumed, and not calculated, attempt frequency of 10¹³ per second. It leaves out getting away on the far side, and the atom's leaving by easier ways.", "at_100_C": {"rev-vdW-DF2": -32.1, "r²SCAN+rVV10": -36.2, "RPBE": -32.7, "spread_in_decades": 4.1}, "at_400_C": {"rev-vdW-DF2": -12.0, "r²SCAN+rVV10": -14.3, "RPBE": -12.3, "spread_in_decades": 2.2}}, "landing_from_above": {"height_A": 2.52, "nearest_neighbours_A": {"S": [2.35, 2.35, 2.35], "Nb": [3.17, 3.17, 3.18]}, "guest_hirshfeld_moment_muB": 0.0, "guest_bader_charge_e": 1.62, "largest_move_of_a_sheet_atom_A": 0.24, "cell_moment_muB": {"rev-vdW-DF2": 0.0, "r²SCAN+rVV10": 1.24, "RPBE": 1.17}, "work_function_of_the_upper_face_eV": 5.1}, "top_of_the_path": {"height_A": -0.64, "nearest_neighbours_A": {"S": [2.39, 2.52, 2.54, 2.67, 2.74, 2.89], "Nb": [2.84, 3.02, 3.18, 3.3]}, "guest_hirshfeld_moment_muB": 0.0, "guest_bader_charge_e": 1.74, "sheet_bonds_opened": ["Nb–S from 2.48 to 4.73 Å", "Nb–S from 2.49 to 3.06 Å", "Nb–S from 2.47 to 4.43 Å", "Nb–S from 2.47 to 4.86 Å"], "sheet_bonds_made": ["Nb–S from 5.33 to 2.68 Å", "Nb–S from 4.17 to 2.36 Å"], "largest_move_of_a_sheet_atom_A": 2.24, "cell_moment_muB": {"rev-vdW-DF2": 0.0, "r²SCAN+rVV10": 1.23, "RPBE": 0.0}, "work_function_of_the_upper_face_eV": 5.9, "energy_of_bending_the_sheet_alone_eV": 6.39}, "path": {"about": "From above to below, in rev-vdW-DF2, without the finer mesh. Energies count from the landing from above, and the images' include the smearing's entropy.", "steps": [{"minimum_eV": 0.0, "height_A": 2.52, "nearest_neighbours_A": {"S": [2.35, 2.35, 2.35], "Nb": [3.17, 3.17, 3.18]}}, {"hop": "not climbed, as it looked far lower than the highest"}, {"minimum_eV": 1.6, "height_A": 1.65, "nearest_neighbours_A": {"S": [2.34, 2.42, 2.6, 2.61, 2.71], "Nb": [2.96, 2.99, 3.47, 3.52]}}, {"hop": "not climbed, as it looked far lower than the highest"}, {"minimum_eV": 1.52, "height_A": 0.9, "nearest_neighbours_A": {"S": [2.39, 2.41, 2.46, 2.63, 2.73], "Nb": [3.0, 3.1, 3.15, 3.52]}}, {"hop": "climbed", "top_eV": 3.36, "images_height_A": [0.9, 0.84, -0.08, -0.64, -1.26, -1.64, -1.7, -2.32, -2.52], "images_eV": [1.52, 1.52, 2.1, 3.37, 3.2, 2.45, 1.73, 1.17, 0.0], "images_cell_moment_muB": [0, 0, 0, 0, 0, 0, 0, 0, 0]}, {"minimum_eV": 0.0, "height_A": -2.52, "nearest_neighbours_A": {"S": [2.35, 2.35, 2.35], "Nb": [3.17, 3.17, 3.18]}}]}, "structures": {"about": "Cartesian positions in Å, from rev-vdW-DF2, of the guest and of 24 of the sheet's atoms about its way.", "cell": [[13.329, 0.0, 0.0], [-6.664, 11.543, 0.0], [0.0, 0.0, 17.0]], "empty": ["Nb 0.02 1.92 0.00", "S 1.66 0.96 1.58", "S 1.66 0.96 -1.58", "S -0.01 3.85 1.56", "S -0.01 3.85 -1.56", "Nb 1.66 -0.95 0.00", "S 3.32 -1.92 1.56", "S 3.32 -1.92 -1.56", "Nb 3.31 1.93 0.00", "S -5.00 0.96 1.58", "S -5.00 0.96 -1.58", "Nb -3.31 -3.85 0.00", "S -1.67 -4.81 1.58", "S -1.67 -4.81 -1.58", "Nb -5.00 -0.96 0.00", "S -3.34 -1.92 1.56", "S -3.34 -1.92 -1.56", "Nb -3.35 1.93 0.00", "S -1.67 0.96 1.55", "S -1.67 0.96 -1.55", "Nb -0.02 -3.84 0.00", "Nb -1.66 -0.98 0.00", "S 0.00 -1.92 1.57", "S 0.00 -1.92 -1.57"], "landing_from_above": ["Zr 0.00 0.00 2.59", "Nb 0.00 1.95 0.09", "S 1.86 1.07 1.65", "S 1.64 0.94 -1.48", "S 0.00 3.88 1.62", "S 0.00 3.82 -1.53", "Nb 1.69 -0.97 0.08", "S 3.36 -1.94 1.61", "S 3.30 -1.91 -1.53", "Nb 3.39 1.96 -0.05", "S -5.05 0.99 1.52", "S -5.00 0.94 -1.61", "Nb -3.31 -3.84 0.00", "S -1.67 -4.86 1.53", "S -1.69 -4.79 -1.61", "Nb -4.98 -0.95 0.00", "S -3.36 -1.94 1.62", "S -3.30 -1.91 -1.53", "Nb -3.39 1.96 -0.05", "S -1.86 1.07 1.64", "S -1.64 0.95 -1.47", "Nb 0.00 -3.92 -0.05", "Nb -1.68 -0.97 0.09", "S 0.00 -2.15 1.65", "S 0.00 -1.89 -1.48"], "top_of_the_path": ["Zr -0.82 -0.93 -1.04", "Nb -0.12 2.02 -0.07", "S 1.51 0.85 1.45", "S 1.40 0.81 -1.62", "S 0.01 3.80 1.55", "S -0.04 3.85 -1.64", "Nb 2.05 -1.09 -0.13", "S 3.37 -1.95 1.67", "S 3.79 -1.94 -1.56", "Nb 3.27 1.88 0.05", "S -5.04 1.45 2.18", "S -5.13 1.15 -1.01", "Nb -3.24 -3.92 -0.39", "S -1.64 -4.67 1.33", "S -1.48 -5.04 -1.75", "Nb -5.41 -0.57 1.10", "S -3.41 -1.96 1.08", "S -2.68 -2.36 -2.33", "Nb -3.31 2.17 0.27", "S -1.76 0.51 1.10", "S -2.05 1.16 -1.82", "Nb 0.19 -3.97 -0.25", "Nb -3.65 -0.70 -0.98", "S 0.06 -1.95 1.08", "S 0.78 -2.37 -2.08"]}, "run_times": ["relaxation with rev-vdW-DF2 in our DFT code (3 atoms): 11 s on 8 vCPUs (AMD EPYC).", "starting structures, relaxed by the learned potential PET-MAD-S 1.6 (48 atoms): 43 s on 4 vCPUs (AMD EPYC).", "rev-vdW-DF2 relaxations in our DFT code, with searches for lower electronic states, 9 runs (48 to 49 atoms): 61 to 289 s each on 16 vCPUs (AMD EPYC, Intel Xeon).", "a search for resting places and paths, by the learned potential PET-MAD-S 1.6 (49 atoms): 901 s on 8 vCPUs (Intel Xeon).", "rev-vdW-DF2 climbing elastic band in our DFT code, with a search for lower electronic states at its top (49 atoms): 293 s on 16 vCPUs (AMD EPYC).", "single points in our DFT code, with searches for lower electronic states, by rev-vdW-DF2, r²SCAN+rVV10, RPBE, 4 runs (1 to 49 atoms): 58 to 1,443 s each on 16 vCPUs (AMD EPYC).", "single points in our DFT code, with searches for lower electronic states, by rev-vdW-DF2 (48 atoms): 277 s on 16 vCPUs (Intel Xeon).", "rev-vdW-DF2 single points of the free atom in our DFT code, from 2 starts of its spin, with searches for lower electronic states (1 atoms): 64 s on 8 vCPUs (AMD EPYC).", "r²SCAN+rVV10 single points of the free atom in our DFT code, from 2 starts of its spin, with searches for lower electronic states (1 atoms): 160 s on 8 vCPUs (Intel Xeon).", "RPBE single points of the free atom in our DFT code, from 2 starts of its spin, with searches for lower electronic states (1 atoms): 135 s on 8 vCPUs (Intel Xeon).", "rev-vdW-DF2 relaxation of the solid metal in our DFT code (2 atoms): 14 s on 8 vCPUs (AMD EPYC)."]}